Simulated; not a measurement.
{"formula": "KNaLaTaO5", "space_group": "P4/nmm", "property": "phonon spectrum", "method": {"name": "harmonic phonons by finite displacements in r²SCAN", "program": "The DFT code for the forces and phonopy 4.13 for the interpolation, with our own scripts for the force constants and sums", "known_error": "In our tests of r²SCAN on insulators without moments, the highest optical frequency at Γ, without any longitudinal shift, was typically 1.3% from the measured one (91 crystals) and the entropy at 298 K 1.2% (62), with nine in ten within about 6 and 4%, but one soft polar mode was 30% too low."}, "notes": ["The force constants are from frozen waves at 8 distinct wavevectors, on a superlattice that is at least 16 Å across.", "The LO–TO splitting is from Born charges and ε∞ found by perturbation theory with r²SCAN.", "The optical frequencies at Γ are without the shift of the longitudinal modes.", "The sums over the modes are given whether or not the crystal survives to each temperature, and leave out anharmonicity and thermal expansion.", "An instability between the calculated wavevectors could be missed, as could a weak one to a uniform strain.", "The Debye temperature is that of a Debye spectrum with the same mean frequency, and can lie far from the usual one, which rests on the sound waves.", "The dispersion's lines are in the reciprocal axes of the conventional cell, and run from Γ up to the wave that doubles the primitive cell. A point with * is interpolated, which is least sure for the lowest branches, and can make a real mode imaginary. At ζ = 0 the longitudinal modes have their shift for that direction.", "The values leave out spin–orbit coupling.", "The remaining notes are on the crystal's structure and ground state.", "In a wide-gap oxide of Ti, V, Nb, Ta, Mo or W, the gap in r²SCAN is typically 0 to 15% below the measured edge of absorption, by our tests."], "structure": {"origin_choice": 2, "cell": {"a": 5.801, "c": 8.272}, "sites": [["K", "2a", 0.75, 0.25, 0], ["Na", "2c", 0.25, 0.25, 0.2408], ["La", "2b", 0.75, 0.25, 0.5], ["Ta", "2c", 0.25, 0.25, 0.7463], ["O", "2c", 0.25, 0.25, 0.9684], ["O", "8j", 0.0218, 0.0218, 0.6763]], "relaxed_in": "r²SCAN", "starting_structure": "a calculated one from the Materials Project"}, "values": {"has_imaginary_modes": false, "highest_frequency_cm-1": 856, "optical_frequencies_at_gamma_cm-1": [68, 77, 83, 83, 99, 99, 115, 115, 119, 142, 142, 146, 148, 148, 164, 165, 172, 172, 182, 182, 189, 226, 228, 228, 236, 243, 248, 248, 249, 282, 282, 337, 337, 340, 340, 369, 369, 378, 421, 473, 521, 545, 548, 569, 569, 577, 577, 716, 730, 823, 826], "highest_longitudinal_frequency_at_gamma_cm-1": 856, "frequencies_at_zone_boundary_cm-1": {"M": [38, 38, 83, 83, 97, 97, 103, 103, 114, 114, 122, 122, 127, 127, 130, 130, 169, 169, 174, 174, 195, 195, 226, 226, 241, 241, 247, 247, 257, 257, 267, 267, 277, 277, 350, 350, 374, 374, 380, 380, 457, 457, 472, 472, 556, 556, 604, 604, 605, 605, 700, 700, 820, 820], "Z": [38, 38, 63, 63, 70, 75, 99, 99, 100, 111, 111, 115, 139, 139, 144, 147, 147, 159, 159, 164, 168, 192, 200, 200, 226, 232, 232, 240, 240, 243, 247, 248, 298, 298, 323, 323, 347, 347, 367, 367, 427, 433, 474, 520, 546, 546, 569, 569, 577, 577, 733, 747, 824, 856], "A": [57, 57, 60, 60, 98, 98, 102, 102, 114, 114, 116, 116, 121, 121, 135, 135, 159, 159, 179, 179, 214, 214, 226, 226, 231, 231, 232, 232, 257, 257, 278, 278, 302, 302, 347, 347, 350, 350, 394, 394, 457, 457, 470, 470, 557, 557, 601, 601, 603, 603, 700, 700, 822, 822], "R": [58, 58, 68, 68, 79, 79, 95, 95, 111, 111, 115, 115, 140, 140, 140, 140, 167, 167, 171, 171, 200, 200, 206, 206, 228, 228, 235, 235, 244, 244, 256, 256, 311, 311, 342, 342, 349, 349, 370, 370, 431, 431, 509, 509, 537, 537, 563, 563, 628, 628, 716, 716, 826, 826], "X": [60, 60, 63, 63, 70, 70, 108, 108, 112, 112, 121, 121, 137, 137, 142, 142, 166, 166, 174, 174, 203, 203, 204, 204, 236, 236, 239, 239, 241, 241, 247, 247, 312, 312, 316, 316, 350, 350, 384, 384, 430, 430, 508, 508, 537, 537, 563, 563, 646, 646, 711, 711, 822, 822]}, "dispersion_cm-1": {"(ζ, 0, 0)": {"ζ = 0": [0, 0, 0, 68, 77, 83, 83, 99, 101, 115, 115, 119, 142, 146, 148, 148, 164, 165, 165, 172, 177, 182, 182, 189, 226, 228, 233, 235, 243, 248, 248, 249, 282, 288, 337, 337, 340, 369, 369, 378, 421, 452, 473, 521, 545, 548, 569, 577, 577, 665, 716, 730, 823, 826], "ζ = 1/4*": [34, 35, 66, 67, 72, 79, 102, 102, 103, 111, 115, 116, 133, 143, 143, 151, 165, 169, 174, 178, 190, 190, 191, 196, 225, 232, 234, 238, 240, 244, 246, 254, 295, 296, 332, 334, 342, 360, 362, 404, 408, 447, 484, 525, 533, 550, 561, 572, 606, 664, 713, 721, 822, 825], "ζ = 1/2": [60, 60, 63, 63, 70, 70, 108, 108, 112, 112, 121, 121, 137, 137, 142, 142, 166, 166, 174, 174, 203, 203, 204, 204, 236, 236, 239, 239, 241, 241, 247, 247, 312, 312, 316, 316, 350, 350, 384, 384, 430, 430, 508, 508, 537, 537, 563, 563, 646, 646, 711, 711, 822, 822]}, "(ζ, ζ, 0)": {"ζ = 0": [0, 0, 0, 68, 77, 83, 83, 99, 101, 115, 115, 119, 142, 146, 148, 148, 164, 165, 165, 172, 177, 182, 182, 189, 226, 228, 233, 235, 243, 248, 248, 249, 282, 288, 337, 337, 340, 369, 369, 378, 421, 452, 473, 521, 545, 548, 569, 577, 577, 665, 716, 730, 823, 826], "ζ = 1/4": [45, 58, 60, 68, 90, 95, 99, 100, 102, 109, 110, 119, 127, 140, 141, 150, 160, 173, 174, 183, 187, 203, 207, 218, 220, 235, 237, 237, 241, 247, 252, 257, 279, 305, 318, 348, 358, 358, 390, 399, 400, 465, 467, 517, 533, 558, 563, 595, 598, 652, 709, 714, 821, 823], "ζ = 1/2": [38, 38, 83, 83, 97, 97, 103, 103, 114, 114, 122, 122, 127, 127, 130, 130, 169, 169, 174, 174, 195, 195, 226, 226, 241, 241, 247, 247, 257, 257, 267, 267, 277, 277, 350, 350, 374, 374, 380, 380, 457, 457, 472, 472, 556, 556, 604, 604, 605, 605, 700, 700, 820, 820]}, "(0, 0, ζ)": {"ζ = 0": [0, 0, 0, 68, 83, 83, 99, 99, 115, 115, 115, 119, 142, 142, 146, 148, 148, 164, 165, 172, 172, 182, 182, 197, 226, 228, 228, 235, 248, 248, 249, 254, 282, 282, 337, 337, 340, 340, 369, 369, 421, 438, 473, 521, 545, 548, 569, 569, 577, 577, 730, 752, 823, 856], "ζ = 1/4*": [23, 23, 44, 71, 74, 74, 101, 101, 110, 112, 112, 118, 141, 141, 146, 147, 147, 163, 163, 164, 167, 193, 193, 193, 226, 230, 230, 239, 244, 244, 248, 251, 290, 290, 330, 330, 345, 345, 368, 368, 423, 436, 473, 520, 546, 547, 569, 569, 577, 577, 731, 750, 823, 856], "ζ = 1/2": [38, 38, 63, 63, 70, 75, 99, 99, 100, 111, 111, 115, 139, 139, 144, 147, 147, 159, 159, 164, 168, 192, 200, 200, 226, 232, 232, 240, 240, 243, 247, 248, 298, 298, 323, 323, 347, 347, 367, 367, 427, 433, 474, 520, 546, 546, 569, 569, 577, 577, 733, 747, 824, 856]}}, "density_of_states": {"bin_width_cm-1": 50, "percent_of_modes": [2, 11, 17, 10, 16, 5, 7, 7, 3, 3, 4, 5, 3, 0, 4, 0, 4, 0]}, "mean_frequency_cm-1": 300, "mean_frequency_by_element_cm-1": {"K": 101, "Na": 225, "La": 139, "Ta": 189, "O": 409}, "debye_temperature_of_the_mean_frequency_K": 575, "widest_gap_cm-1": 68, "branch_groups": [{"branches": 50, "range_cm-1": [0, 665], "kinetic_energy_percent": {"O": 52, "K": 12, "La": 12, "Na": 12, "Ta": 12}}, {"branches": 2, "range_cm-1": [700, 752], "kinetic_energy_percent": {"O": 93}}, {"branches": 2, "range_cm-1": [820, 856], "kinetic_energy_percent": {"O": 96}}], "zero_point_energy_meV_per_atom": 55.7, "vibrational_free_energy_meV_per_atom": {"50 K": 55, "100 K": 53, "200 K": 40, "298 K": 18, "600 K": -85, "1000 K": -279}, "vibrational_entropy_J_per_K_mol_atoms": {"50 K": 2.3, "100 K": 7.5, "200 K": 17.2, "298 K": 24.7, "600 K": 40.2, "1000 K": 52.5}, "isochoric_heat_capacity_J_per_K_mol_atoms": {"50 K": 4.7, "100 K": 10.6, "200 K": 17.2, "298 K": 20.3, "600 K": 23.5, "1000 K": 24.4}, "isochoric_specific_heat_at_298_K_J_per_g_K": 0.396, "mean_on_site_force_constant_N_per_m": {"K": 28, "Na": 71, "La": 195, "Ta": 686, "O": 196}, "rms_displacement_along_one_axis_at_298_K_Å": {"K": 0.162, "Na": 0.096, "La": 0.074, "Ta": 0.069, "O": 0.1}, "rms_displacement_along_one_axis_at_0_K_Å": {"K": 0.07, "Na": 0.059, "La": 0.033, "Ta": 0.029, "O": 0.06}, "rms_displacement_by_axis_at_298_K_Å": {"K": {"c": 0.207, "perpendicular to c": 0.133}, "Na": {"c": 0.093, "perpendicular to c": 0.098}, "La": {"c": 0.085, "perpendicular to c": 0.069}, "Ta": {"c": 0.067, "perpendicular to c": 0.07}, "O": {"c": 0.112, "perpendicular to c": 0.094}}}, "ground_state": {"method": "r²SCAN", "program": "dft", "energy_above_hull_meV_per_atom": 0, "magnetic_order": "none"}, "notes_on_the_results": {"notes": ["The zone's boundary is listed only where a wave doubles the cell. The softest mode there has 58% of its kinetic energy on K, 19% on O and 13% on Ta. K moves furthest."]}, "run_times": {"this_property": ["r²SCAN single point, 15 runs (18 atoms, 32 k-points): 12 to 21 s each on 4 vCPUs (AMD EPYC), summing to 4.7 min.", "r²SCAN single point, 49 runs: from 11 s (36 atoms, 16 k-points) to 39 s (72 atoms, 8 k-points) on 16 vCPUs (AMD EPYC), summing to 16 min.", "r²SCAN DFPT permittivity and Born charges with their ground state (18 atoms, 36 k-points, further k-points of its own for the field's response): 8 s on 16 vCPUs (AMD EPYC).", "phonopy, phonon spectrum and thermal properties from given force constants (18 atoms): 3 s on 4 vCPUs (AMD EPYC).", "phonopy, phonon density of states from given force constants (18 atoms): 2 s on 4 vCPUs (AMD EPYC).", "phonopy, phonon dispersion from given force constants (18 atoms): 2 s on 4 vCPUs (AMD EPYC).", "Together these used 4.6 vCPU-hours."]}}